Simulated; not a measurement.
{"formula": "ErPdSi", "space_group": "Pmmn", "property": "electric field gradients and quadrupole couplings", "method": {"name": "r²SCAN", "program": "our DFT code", "known_error": "In our tests on 74 crystals, 83 quadrupole couplings of various elements lay typically 10% from the measured ones, and within 25% four times in five, though small ones can be far off."}, "notes": ["The gradients are for atoms at rest. Vzz is the tensor's principal value of largest size. A coupling is the size of eQVzz/h, for the isotope's tabulated quadrupole moment Q (Stone, IAEA, INDC(NDS)-0833, 2021). A site's number counts its element's sites in the structure's order.", "In our tests on five metals of lanthanides with 4f in the core, each relaxed in both codes, our DFT code's and VASP's gradients at atoms other than the lanthanide and Pt differed by up to a quarter, and small ones and their asymmetries by more.", "Any hyperfine field from the 4f moments of Er is left out.", "The remaining notes are on the crystal's structure and ground state.", "Er is calculated as trivalent, with its 4f electrons held in the core, so their moment and levels are left out. Its PAW file is pslibrary's, regenerated with an added f projector that was set by agreement with VASP."], "caution": "Some of these results are doubtful; see the notes after them.", "values": {"sites": {"Er1": {"Vzz_1e21_V_per_m2": null}, "Er2": {"Vzz_1e21_V_per_m2": null}, "Er3": {"Vzz_1e21_V_per_m2": null}, "Pd1": {"Vzz_1e21_V_per_m2": 17.1, "asymmetry": 0.12, "Vzz_axis": "at 88° to its shortest bond (to Si)", "isotope": "105Pd", "quadrupole_coupling_size_MHz": 273, "highest_NQR_line_MHz": 81.6}, "Pd2": {"Vzz_1e21_V_per_m2": 5.93, "asymmetry": 0.51, "Vzz_axis": "along b (towards a neighbouring Si)", "isotope": "105Pd", "quadrupole_coupling_size_MHz": 94.6, "highest_NQR_line_MHz": 27.1}, "Si1": {"Vzz_1e21_V_per_m2": 2.14, "asymmetry": 0.24}, "Si2": {"Vzz_1e21_V_per_m2": 3.26, "asymmetry": 0.29}}}, "structure": {"origin_choice": 2, "cell": {"a": 4.292, "b": 13.775, "c": 7.39}, "sites": [["Er", "2a", 0.25, 0.25, 0.1996], ["Er", "2b", 0.25, 0.75, 0.2087], ["Er", "4e", 0.25, 0.0018, 0.2893], ["Pd", "4e", 0.25, 0.1412, 0.5757], ["Pd", "4e", 0.25, 0.594, 0.9185], ["Si", "4e", 0.25, 0.1047, 0.9074], ["Si", "4e", 0.25, 0.657, 0.5915]], "relaxed_in": "r²SCAN", "starting_structure": "a calculated one from the Materials Project"}, "ground_state": {"method": "r²SCAN", "program": "our DFT code", "energy_above_hull_meV_per_atom": 0, "magnetic_order_without_4f_moments": "none"}, "notes_on_the_results": {"notes": ["In 10²¹ V/m², Vzz comes out as +3.41 (asymmetry 0.65) at Er1, +4.46 (asymmetry 0.95) at Er2 and +4.87 (asymmetry 0.16) at Er3. That isn't given as a value, since the 4f electrons are frozen as a round shell, which leaves out their own gradient.", "By Löwdin's projections, Pd1's d orbitals hold 9.25 electrons, and dxy + dx²−y² − (dxz + dyz)/2 − dz² is −0.08, with z along the axis of Vzz; Pd2's d orbitals hold 9.23 electrons, and dxy + dx²−y² − (dxz + dyz)/2 − dz² is −0.04, with z along the axis of Vzz. These counts move charge from anions to cations, so they compare only between sites with like neighbours, and to about 0.03 electron. A positive imbalance makes Vzz more positive, but uneven p orbitals, which aren't counted, often outweigh it.", "The gradient at Pd1 and Pd2 is what is left of large parts that cancel. In our repeats of gradients over 0.3 × 10²¹ V/m² that passed our other checks, our DFT code's and VASP's sizes differed by over a quarter at 3 of 36 sites of Pd and 12 of 55 of Pt.", "At Si1 and Si2, a coarser mesh of k-points may change the gradient by up to a quarter, or by 0.04 × 10²¹ V/m² where it is small.", "Where the asymmetry is near 1, Vzz's sign and axis say little."]}, "run_times": {"this_property": ["Our DFT code, r²SCAN single point with electric field gradients, 2 runs (24 atoms): 26 s (216 k-points) and 42 s (448 k-points) on 16 vCPUs (AMD EPYC).", "Our DFT code, r²SCAN single point (24 atoms, 216 k-points): 41 s on 16 vCPUs (AMD EPYC).", "Together these used 29 vCPU-minutes."]}}